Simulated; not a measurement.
{"formula": "NpFe2Si2", "space_group": "I4/mmm", "property": "orbital make-up of the electronic states", "method": {"name": "r²SCAN, with Löwdin's projections of the states", "program": "our DFT code", "known_error": "In our tests on 61 crystals, our DFT code and VASP agreed within 0.05 eV on a centre and 1 point on a share nine times in ten, but another choice of orbitals often changes a share by 10 to 60% of itself, and typically moves a centre by 0.1 eV, or by 0.3 for an early metal's d and 0.7 for a metal's p."}, "notes": ["Our DFT code projects the states on free atoms' orbitals, made orthogonal by Löwdin's method, and our own script averages over energy, so counts and shares are approximate.", "A shell's centre is the mean energy of the middle 80% of its filled states, over all its element's atoms, and its marks are the means around their 10% and 90% points. Its count includes its share of the bonds, so a formally empty shell has one too.", "Energies are from the Fermi level, and states are counted down to −12 eV, or −17 for Np 6d and Si 3p. A shell may have gaps between its marks, so its centre is a mean and needn't be a level. Weight in a distant band can pull a mark far out, and the centre too.", "In reality the 5f states of Np are much changed by spin–orbit coupling and by correlation, which are left out, so their figures are only a rough guide.", "Densities of states are of both spins, and are converged to about 5%, except beside narrow peaks and in dips. Those at the Fermi level are averaged over about 0.1 eV, so beside a steep edge they take in its tail.", "The rest of the states lies in shells that aren't named, such as most elements' outer s, or in no orbital, as between the atoms. Most metals' empty p shells aren't projected on, so their neighbours' counts and shares take in part of that weight.", "The d shell of Np is wide enough to take in part of the neighbours' states, so its weight in the filled states and at the Fermi level can be too high.", "The remaining notes are on the crystal's structure and ground state.", "A partly filled 5f shell has several states in r²SCAN, and a calculation can end in one that is up to 0.1 eV per atom above the lowest, with another gap and another ranking of the magnetic orders. In our tests, r²SCAN's volumes for metals with moments on uranium, plutonium or americium ran from 6% too small to 15% too large.", "The ground state's moments on neptunium are the spins alone, without the orbital moments that spin–orbit coupling brings. The real moments on neptunium, and their order, may be quite different, and in many such metals they vanish.", "DFT can miss strong correlation in the 5f bands of neptunium, so the real states at the Fermi level may be quite different.", "r²SCAN can give a metal moments that are too large, or that the real one lacks, and can choose the wrong order."], "caution": "The crystal's structure or ground state is in some doubt; see the notes after the results.", "structure": {"cell": {"a": 4.006, "c": 9.79}, "sites": [["Np", "2a", 0, 0, 0], ["Fe", "4d", 0, 0.5, 0.25], ["Si", "4e", 0, 0, 0.3745]], "relaxed_in": "r²SCAN", "starting_structure": "a calculated one from the Materials Project"}, "values": {"filled_shells": {"Np 6d": {"electrons_per_atom": 2.7, "centre_eV": -3.05, "lower_mark_eV": -8.4, "upper_mark_eV": -0.6}, "Np 5f": {"electrons_per_atom": 4.0, "centre_eV": -0.82, "lower_mark_eV": -1.9, "upper_mark_eV": -0.3}, "Fe 3d": {"electrons_per_atom": 6.8, "centre_eV": -2.39, "lower_mark_eV": -4.2, "upper_mark_eV": -0.6}, "Si 3p": {"electrons_per_atom": 3.0, "centre_eV": -3.3, "lower_mark_eV": -6.0, "upper_mark_eV": -1.1}}, "states_at_the_fermi_level_per_eV_per_atom": 0.44, "mean_states_per_eV_per_atom_in_ranges_from_the_fermi_level": {"−1.5 to 0 eV": 1.34, "−0.3 to 0 eV": 0.7, "0 to 0.3 eV": 0.5, "0 to 1.5 eV": 0.92}, "shares_at_the_fermi_level_percent": {"Fe 3d": 50, "Np 5f": 22, "Np 6d": 12, "Si 3p": 9, "the rest": 7}, "states_at_the_fermi_level_per_eV_per_atom_of_its_element": {"Np 6d": 0.26, "Np 5f": 0.49, "Fe 3d": 0.56, "Si 3p": 0.095}}, "ground_state": {"method": "r²SCAN", "program": "our DFT code", "energy_above_hull_meV_per_atom": 0, "magnetic_order": "antiferromagnetic"}, "notes_on_the_results": {"notes": ["Within 1.5 eV of the Fermi level the density of states, per eV and atom and averaged over about 0.1 eV, is highest (2.01) at −0.85 eV. It stays above half of that from −1.48 to −0.28 eV. Within 1.5 eV of the Fermi level it is lowest (0.44) at the Fermi level.", "The remaining notes are on the crystal's structure and ground state.", "In its magnetic order, a distortion strains the crystal by up to 1.3% and shifts atoms by up to 0.02 Å, which is averaged out in the structure that is given.", "Spin–orbit coupling takes the ground state's density of states at the Fermi level from 0.44 to 0.54 per eV per atom."]}, "run_times": {"this_property": ["Our DFT code, r²SCAN single point with density of states (10 atoms, 7×7×7 k-mesh, 2,184-point k-mesh for the density of states, spin-polarised): 2.4 min on 16 vCPUs (AMD EPYC)."]}}